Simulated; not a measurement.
{"subject": "GaAs with Be on 3.7% of the Ga sites (8.1×10²⁰ cm⁻³)", "series": ["Dopants on 3.7% of the Ga sites of GaAs (8.1×10²⁰ cm⁻³)", "Be on Ga in GaAs"], "host": {"name": "GaAs", "space_group": "F-43m", "conventional_vectors_ang": {"a": [5.668, 0.0, 0.0], "b": [0.0, 5.668, 0.0], "c": [0.0, 0.0, 5.668]}, "about": "Its lattice was relaxed beforehand in our DFT code, with r²SCAN.", "conduction_edge_at": "Γ", "valence_edge_at": "Γ"}, "cell": {"about": "One neutral dopant in a periodic cell with the undoped lattice, so the dopants form an ordered array, all of them substitutional, with no pairs, clusters or compensating defects. It doesn't show whether so much can be dissolved, or how much of it would be active in a real sample. In particular, one neutral dopant can't form a negative DX centre by taking another's electron.", "formula": "Ga26As27Be", "nearest_dopants_apart_ang": 12.0, "vectors_ang": [[0.0, 8.502, 8.502], [8.502, 0.0, 8.502], [8.502, 8.502, 0.0]]}, "structure": {"method": "r²SCAN in VASP 6.6.1 (our patched build), on a k-mesh of 3×3×3, through Γ, with our own optimiser. PBEsol first relaxed 6 starts with no symmetry in a cell of 64 atoms: the dopant on its site, with its neighbours moved out or in, with a bond broken in either of two ways, and shaken. r²SCAN then relaxed the lowest few there, each with the symmetry that it nearly had, and the best once more with no symmetry and a bond stretched. The lowest, and up to three others that might be lower at this concentration, were then relaxed in this cell. A form with less symmetry is taken only if it's lower by about 0.03 eV. In r²SCAN, a dopant whose valence differs from the replaced atom's began with a moment, and unless one is given lost it, or was lower without it. A hybrid's own relaxation, which wasn't run, might trap a carrier that this leaves free.", "site": "Ga site, beside 4 As", "point_group": "-43m", "keeps_the_site's_symmetry": true, "dopant's_move_ang": 0.0, "bonds_ang": ["As 2.305", "As 2.305", "As 2.305", "As 2.305"], "the_replaced_atom's_bonds_ang": ["As 2.454", "As 2.454", "As 2.454", "As 2.454"], "atoms_near_the_dopant_ang": ["Be 0.000 0.000 0.000", "As 1.331 -1.331 -1.331", "As -1.331 -1.331 1.331", "As 1.331 1.331 1.331", "As -1.331 1.331 -1.331", "Ga 2.803 2.803 0.028", "Ga -2.803 -2.803 0.028", "Ga 2.803 0.028 2.803", "Ga -0.028 -2.803 2.803", "Ga -2.803 0.028 -2.803", "Ga -0.028 2.803 -2.803", "Ga 0.028 2.803 2.803", "Ga -2.803 -0.028 2.803", "Ga -2.803 2.803 -0.028", "Ga 0.028 -2.803 -2.803", "Ga 2.803 -0.028 -2.803", "Ga 2.803 -2.803 -0.028"]}, "lattice_strain": {"method": "r²SCAN in VASP 6.6.1 (our patched build): the doped cell's stress, less the undoped cell's and corrected for the plane waves' cutoff and the forces left on its atoms, over the host's stiffness. This is the strain that would free the cell, to first order, averaged over the dopant's orientations. It includes the free carriers' own effect. The bands below are at the undoped lattice, and the gap's further change is the undoped host's under this strain, in r²SCAN.", "known_error": "Against measured lattices, for 17 dopants in Si, Ge, diamond, GaAs, GaSb and two oxides, the median error in the strain over the dopants' density was 0.25 Å³, or 9%, with every sign right, which passed our check. In those oxides, Nb's in SrTiO₃ was 1% too large, and Sn's in In₂O₃ 37% too small. It has no layered host.", "mean_linear_strain_percent": -0.347, "linear_strain_over_the_dopants'_density_ang3": -4.26, "gap's_further_change_eV": 0.083}, "bands": {"method": "Each method is a self-consistent run in VASP 6.6.1 (our patched build) on the structure above, with a Gaussian smearing of 0.08 eV and no spin–orbit coupling. Our own script unfolds its orbitals by projecting them on the host's Bloch states. A doped cell's band edge is where most of the weight of the host's edge state has gone, so the dopant's own states may lie in the gap beyond it. Where the dopant splits degenerate states, an edge or valley is the mean of those that fold onto one k-point of the cell. Changes are from the same cell with no dopant, and an edge's own shift is against the mean potential at the cores of the host's atoms beyond the dopant's neighbours. A share on an atom is that of the weight within all the atoms' spheres. Carriers count as free where over half of their orbital (or 35%, if that gives a whole number of them) lies on the host's few states nearest the edge, or nearly all on its nearest dozen, and the edge itself holds some. Two filled orbitals that share one such state evenly count as one. The plane waves reach 430 eV, with the PAW files As_GW, Be_GW and Ga_d_GW. The undoped host's Fermi surface for that many carriers comes from fine k-meshes of its primitive cell, in the same method, at 0 K, and gives the rigid bands' values. The unfolded band's shift and slope at 4 pairs of k-points then give the values with the dopant, and those with the same carriers in a uniform background in its place. Those points lie away from the array's Bragg planes, on HSE06's surface for the nearest of 0.5, 1, 2 or 3 carriers in the cell. An ordered array also slows an orbital just by mixing in the host's states that it folds nearby, as a random alloy wouldn't. So the slope is divided by that which the same mixture of up to 14 of the nearest would have in the rigid bands. The Fermi level and the edges keep the array's repulsion between those states, except among nearly level ones, whose mean is taken. The optical mass is ne²/ε₀ωp², with ωp unscreened, so a measured plasma edge lies lower by about √ε∞. It has no enhancement by phonons. None of these functionals has the carriers' dynamical screening, which narrows a real doped crystal's gap, and only the hybrid has part of their exchange. The absorption edge is the lowest vertical transition that the carriers don't block, whether or not it's allowed, with no excitons or band tails. The band that holds no carriers is taken to shift as its edge does. The array folds host states near the valence edge onto each other, and the dopant's self-consistent potential mixes them. The scattering potential is the root-mean-square matrix element between those that first become nearly level, about 0.34 eV from the edge and 0.64 Å⁻¹ apart, times the cell's volume. Where a second band is nearly level at the same wavevector, the mean includes the element with it too, which may be zero by symmetry. In the Born approximation the rate of scattering between them goes as its square. It isn't a mobility, and says nothing of scattering between other states. It's left out where the dopant mixes them strongly with further levels.", "known_error": "The masses missed our check against measured plasma energies: for 10 pairs of host and dopant, HSE06's median error was 32%, and the meta-GGAs' 19 to 34%. In HSE06, Mo in In₂O₃ got no mass, and counts as a miss. P in Ge was within 1%, Sn in In₂O₃ about 10% too light, C in GaAs 45% too heavy, and Nb in SrTiO₃ 65% too light. Two labs' masses for Al in ZnO themselves differ by a factor of 1.8. The rise of the absorption edge, or of the Fermi level over the valence edge, missed our check: for 10 donors in oxides and GaN, HSE06's was always above the measured one, by a median of 0.24 eV, or 82%, and the meta-GGAs' by 0.23 to 0.29 eV. It had the right order in 39 of the 41 pairs of one lab's samples that differ by over 0.05 eV. The gap's narrowing by carriers missed our check: for Si in β-Ga₂O₃ and Zn in GaAs, HSE06 gave only about 12% of that inferred from measurements, and the meta-GGAs about 5%. In our tests on F in ZnO and Al in Si, a cutoff of 620 eV with finer grids moved the meta-GGAs' change of gap, Fermi level and mass by at most 1%. For Al in 54 atoms of Si, a finer k-mesh moved HSE06's by 3%, 1% and under 1%. The array's shape matters. For 147 dopants in two shapes of cell, scaled to one concentration, r²SCAN's change of gap differed by a median of 0.012 eV (28% of it), and for one in ten by over 0.04 eV, or more than its own size. Between two shapes of cell, for 120 donors and acceptors in r²SCAN, the dopant's effect on the Fermi level differed by a median of 0.006 eV (2% of its depth), and for one in ten by over 0.04 eV (9%). Its effect on the mass differed by under 4% of the mass for nine in ten. ", "HSE06, a screened hybrid": {"k_mesh": "2×2×2, through Γ", "spin": "It was run without spin.", "outcome": "Each dopant gives 1 free hole to the host's valence band, or 8.1×10²⁰ cm⁻³.", "undoped_gap_eV": 1.318, "gap_change_eV": -0.009, "conduction_edge": {"shift_eV": 0.075, "weight_kept_percent": 97, "on_the_dopant_percent": 0.4}, "valence_edge": {"shift_eV": 0.084, "weight_kept_percent": 99, "on_the_dopant_percent": 0.6}, "next_valleys": [{"band": "conduction", "at": "L", "from_the_edge_when_undoped_eV": 0.405, "change_eV": -0.012}], "free_holes": {"with_the_dopant": {"fermi_level_below_the_valence_edge_eV": 0.26, "fermi_level_below_the_conduction_edge_eV": 1.569, "absorption_edge's_rise_eV": 0.454, "optical_mass_in_electron_masses": 0.402, "unscreened_plasma_energy_eV": 1.67}, "undoped_in_a_uniform_background": {"gap_change_eV": -0.024, "fermi_level_below_the_valence_edge_eV": 0.264, "absorption_edge's_rise_eV": 0.442, "optical_mass_in_electron_masses": 0.399, "unscreened_plasma_energy_eV": 1.68}, "undoped_with_rigid_bands": {"fermi_level_below_the_valence_edge_eV": 0.255, "absorption_edge's_rise_eV": 0.458, "optical_mass_in_electron_masses": 0.402, "unscreened_plasma_energy_eV": 1.67, "states_at_the_fermi_level_per_eV_cm3": 5e+21}}, "band_at_the_fermi_surface": {"slope_over_the_undoped_band's": 1.0, "at_each_pair_of_k_points": [1.01, 1.0, 1.0, 1.0], "with_only_the_seven_nearest_put_down_to_the_array": 1.0, "with_the_array's_own_slowing": 1.0, "weight_kept_percent": 99, "on_the_dopant_percent": 0.8, "mostly_in_its_shell": "p", "on_the_replaced_atom_when_undoped_percent": 1.0}, "scattering_potential_for_holes_eV_ang3": 12.0}, "r²SCAN, a meta-GGA": {"k_mesh": "6×6×6, through Γ", "spin": "It was run without spin.", "outcome": "Each dopant gives 1 free hole to the host's valence band, or 8.1×10²⁰ cm⁻³.", "gap_change_eV": 0.028, "conduction_edge": {"shift_eV": 0.078, "weight_kept_percent": 97, "on_the_dopant_percent": 0.4}, "valence_edge": {"shift_eV": 0.05, "weight_kept_percent": 99, "on_the_dopant_percent": 0.6}, "next_valleys": [{"band": "conduction", "at": "L", "from_the_edge_when_undoped_eV": 0.41, "change_eV": -0.015}], "free_holes": {"with_the_dopant": {"fermi_level_below_the_valence_edge_eV": 0.246, "fermi_level_below_the_conduction_edge_eV": 1.199, "absorption_edge's_rise_eV": 0.478, "optical_mass_in_electron_masses": 0.413, "unscreened_plasma_energy_eV": 1.65}, "undoped_in_a_uniform_background": {"gap_change_eV": 0.007, "fermi_level_below_the_valence_edge_eV": 0.251, "absorption_edge's_rise_eV": 0.463, "optical_mass_in_electron_masses": 0.409, "unscreened_plasma_energy_eV": 1.66}, "undoped_with_rigid_bands": {"fermi_level_below_the_valence_edge_eV": 0.251, "absorption_edge's_rise_eV": 0.456, "optical_mass_in_electron_masses": 0.407, "unscreened_plasma_energy_eV": 1.66, "states_at_the_fermi_level_per_eV_cm3": 5.1e+21}, "rigid_bands'_change_with_spin_orbit_coupling": {"fermi_level's_depth_eV": 0.097, "optical_mass_percent": 24}}, "band_at_the_fermi_surface": {"slope_over_the_undoped_band's": 0.99, "at_each_pair_of_k_points": [0.98, 0.99, 0.99, 0.99], "with_only_the_seven_nearest_put_down_to_the_array": 0.98, "with_the_array's_own_slowing": 0.98, "weight_kept_percent": 99, "on_the_dopant_percent": 0.8, "mostly_in_its_shell": "p", "on_the_replaced_atom_when_undoped_percent": 1.0}, "scattering_potential_for_holes_eV_ang3": 12.0}, "TASK, a meta-GGA made for band gaps": {"k_mesh": "6×6×6, through Γ", "spin": "It was run without spin.", "outcome": "Each dopant gives 1 free hole to the host's valence band, or 8.1×10²⁰ cm⁻³.", "gap_change_eV": 0.023, "conduction_edge": {"shift_eV": 0.083, "weight_kept_percent": 96, "on_the_dopant_percent": 0.3}, "valence_edge": {"shift_eV": 0.06, "weight_kept_percent": 99, "on_the_dopant_percent": 0.6}, "next_valleys": [{"band": "conduction", "at": "L", "from_the_edge_when_undoped_eV": 0.337, "change_eV": -0.013}], "free_holes": {"with_the_dopant": {"fermi_level_below_the_valence_edge_eV": 0.257, "fermi_level_below_the_conduction_edge_eV": 1.823, "absorption_edge's_rise_eV": 0.473, "optical_mass_in_electron_masses": 0.405, "unscreened_plasma_energy_eV": 1.66}, "undoped_in_a_uniform_background": {"gap_change_eV": 0.009, "fermi_level_below_the_valence_edge_eV": 0.263, "absorption_edge's_rise_eV": 0.465, "optical_mass_in_electron_masses": 0.401, "unscreened_plasma_energy_eV": 1.67}, "undoped_with_rigid_bands": {"fermi_level_below_the_valence_edge_eV": 0.263, "absorption_edge's_rise_eV": 0.456, "optical_mass_in_electron_masses": 0.399, "unscreened_plasma_energy_eV": 1.68, "states_at_the_fermi_level_per_eV_cm3": 4.9e+21}}, "band_at_the_fermi_surface": {"slope_over_the_undoped_band's": 0.98, "at_each_pair_of_k_points": [0.98, 0.98, 0.98, 0.99], "with_only_the_seven_nearest_put_down_to_the_array": 0.98, "with_the_array's_own_slowing": 0.98, "weight_kept_percent": 99, "on_the_dopant_percent": 0.7, "mostly_in_its_shell": "p", "on_the_replaced_atom_when_undoped_percent": 1.0}, "scattering_potential_for_holes_eV_ang3": 13.0}, "LAK, a meta-GGA made for gaps and bonding": {"k_mesh": "6×6×6, through Γ", "spin": "It was run without spin.", "outcome": "Each dopant gives 1 free hole to the host's valence band, or 8.1×10²⁰ cm⁻³.", "gap_change_eV": 0.011, "conduction_edge": {"shift_eV": 0.069, "weight_kept_percent": 96, "on_the_dopant_percent": 0.4}, "valence_edge": {"shift_eV": 0.059, "weight_kept_percent": 99, "on_the_dopant_percent": 0.7}, "next_valleys": [{"band": "conduction", "at": "L", "from_the_edge_when_undoped_eV": 0.272, "change_eV": -0.007}], "free_holes": {"with_the_dopant": {"fermi_level_below_the_valence_edge_eV": 0.243, "fermi_level_below_the_conduction_edge_eV": 1.666, "absorption_edge's_rise_eV": 0.443, "optical_mass_in_electron_masses": 0.431, "unscreened_plasma_energy_eV": 1.61}, "undoped_in_a_uniform_background": {"gap_change_eV": 0.0, "fermi_level_below_the_valence_edge_eV": 0.246, "absorption_edge's_rise_eV": 0.436, "optical_mass_in_electron_masses": 0.427, "unscreened_plasma_energy_eV": 1.62}, "undoped_with_rigid_bands": {"fermi_level_below_the_valence_edge_eV": 0.247, "absorption_edge's_rise_eV": 0.437, "optical_mass_in_electron_masses": 0.425, "unscreened_plasma_energy_eV": 1.62, "states_at_the_fermi_level_per_eV_cm3": 5.2e+21}}, "band_at_the_fermi_surface": {"slope_over_the_undoped_band's": 0.99, "at_each_pair_of_k_points": [0.99, 0.99, 0.99, 0.99], "with_only_the_seven_nearest_put_down_to_the_array": 0.99, "with_the_array's_own_slowing": 0.98, "weight_kept_percent": 99, "on_the_dopant_percent": 0.9, "mostly_in_its_shell": "p", "on_the_replaced_atom_when_undoped_percent": 1.1}, "scattering_potential_for_holes_eV_ang3": 13.0}, "agreement": "The methods agree on the number of free carriers. At the undoped lattice the gap changes by no more than 0.01 eV in HSE06, and widens in r²SCAN, TASK and LAK. Against the rigid bands', the optical mass changes by no more than 8% in HSE06, r²SCAN, TASK and LAK."}, "repeat_in_a_second_code": {"method": "This case was drawn to be run in PBEsol in both VASP and Quantum ESPRESSO 7.5 (PseudoDojo's norm-conserving potentials, at 90 Ry), on the same structure and k-points. That tests the programs and potentials, and not the functional or our unfolding, since both take VASP's weights. Nor are these strains predictions, as the atoms aren't at rest in PBEsol.", "gap_change_eV": {"VASP": 0.038, "Quantum ESPRESSO": 0.039, "difference_percent": 3}, "valence_band's_slope_over_the_undoped_one's": {"VASP": 0.984, "Quantum ESPRESSO": 0.984, "difference_percent": 0}, "scattering_potential_for_holes_eV_ang3": {"VASP": 12, "Quantum ESPRESSO": 11, "difference_percent": -8}, "linear_strain_over_the_dopants'_density_ang3": {"VASP": -4.22, "Quantum ESPRESSO": -4.21, "difference_percent": 0}}, "run_times": ["PBEsol bands of the doped cell in Quantum ESPRESSO (54 atoms): 2,380 s on 32 vCPUs (AMD EPYC).", "PBEsol bands of the undoped cell in Quantum ESPRESSO (54 atoms): 2,302 s on 32 vCPUs (AMD EPYC)."]}